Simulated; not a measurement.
{"fragment": "TaI4", "formula": "TaI4", "face": "Al₃Ta(110)", "about": "Part of a network of reactions for the thermal atomic layer deposition of Al3Ta on itself. The slab was cut from the crystal at rev-vdW-DF2's lattice (a = 3.846, c = 8.550 Å), and is 8.1 Å thick, with its lowest 57% of atoms held and Al outermost. In rev-vdW-DF2 it had the lowest surface energy of 23 endings of 9 low-index faces that aren't polar, each in its smallest cell, at chemical potentials midway between those of the film's equilibria with its two neighbouring solids. In rev-vdW-DF2's tests of this slab with Cl, CO and an adatom, a finer k-mesh than the energies' moved an energy of adsorption by up to 0.01 eV (0.7%), a wider cell (where the site was the same) by 0.01 eV (0.6%), and more held layers by 0.04 eV (2.3%), where the percentages are of those energies' mean size.", "method": "Plane-wave PAW DFT. rev-vdW-DF2 made the structures and vibrations, from starts that learned potentials proposed, and r²SCAN+rVV10, optB88-vdW and RPBE are single points on those structures. optB88-vdW is close kin to rev-vdW-DF2, so their agreement shows little, and RPBE has no dispersion, so it binds large fragments too weakly. A star marks what is adsorbed. Each fragment is alone in its cell on a clean face, where a film that grows is crowded and rough. Energies are electronic, with no zero-point energy unless they say so. The slab is Al66Ta18, with its lowest 48 atoms held, in a cell of 1.40 nm² by 25 Å, with a dipole correction. Its k-mesh is 2×2 shifted for structures and 3×3 for energies, which are extrapolated from a Gaussian smearing of 0.2 eV. Each energy had a search for lower electronic states. rev-vdW-DF2's also tested for a magnet, and the other methods have spin only where it found one. Free molecules and solids were relaxed in rev-vdW-DF2 too, in cells and meshes of their own, and each method has one cutoff for them and the slab. Atoms count as bonded within 1.22 times the sum of their covalent radii plus 0.1 Å, and hollows of different stacking aren't told apart. Wavenumbers are with the slab held still, so by the reduced mass the stretch of a bond to one of its atoms is too low, by up to about half where that atom is much the lighter.", "search": "The learned potential PET-MAD relaxed 112 starts, which were made by docking it at random sites. It then tried 96 changes to the lowest. Another learned potential relaxed 144 more starts. DFT relaxed 5 of the proposed structures.", "known_errors": ["Against 9 binding energies of H, O and small molecules on Ru, Rh and Ir, derived from measurements, the mean absolute error was 0.33 eV (29% of the mean size) in rev-vdW-DF2, 0.49 (43%) in r²SCAN+rVV10, 0.33 (29%) in optB88-vdW and 0.29 (25%) in RPBE. In rev-vdW-DF2, all of them were too strong. RPBE's error is mostly that of NH₃ and two alkanes, which it binds too weakly or not at all. In rev-vdW-DF2, 7 differences between them of over 0.2 eV (0.61 on average) were 25% off, and 100% had the right sign. So rev-vdW-DF2 missed our pass mark (0.2 eV and 25%, with differences under 50% off and 85% right in sign). Trends between faces are barely tested. No measured case had a halogen, a precursor or a large ligand, or was on Mo or a compound.", "In all 26 whole reactions that were checked against tabulated enthalpies (of metal halides, carbonyls and RuO₄), all four methods put the way from the gaseous precursor to the film too far uphill, by a mean 1.6 to 1.9 eV a molecule (47% to 57% of the mean size). Their spread doesn't show this error, and how it's shared among the steps is unknown.", "A random 75 early fragments were searched again, about three times as hard and from another seed. In rev-vdW-DF2 that found a state over 0.1 eV lower (3% of a mean formation energy) in 6 of them, by at most 0.8 eV. The larger ones among them had had about 50 to 65 starts on PET-MAD, where later ones have 112."], "first_starts_that_became_something_else_on_PET-MAD": {"TaI2* + 2 I*": 2}, "adsorption_energy_eV": {"reaction": "TaI4(g) → TaI4*", "unpaired_electrons_in_the_gas": 1, "rev-vdW-DF2": -3.59, "r²SCAN+rVV10": -3.49, "optB88-vdW": -3.5, "RPBE": -1.96, "range": "1.63 eV, 52% of their mean size (0.10 eV without RPBE)", "signs": "agree"}, "formation_energy_eV": {"reaction": "Ta(solid) + 4 HI(g) → TaI4* + 2 H2(g)", "rev-vdW-DF2": -5.64, "r²SCAN+rVV10": -5.85, "optB88-vdW": -5.85, "RPBE": -4.13, "range": "1.72 eV, 32% of their mean size (0.21 eV without RPBE)", "signs": "agree"}, "desorption": {"about": "Whole, by detailed balance with an ideal gas, assuming that every collision sticks with no barrier, on 15 sites a nm². It may react sooner. The adsorbate's atoms vibrate harmonically on a rigid slab, with imaginary modes and those under 50 cm⁻¹ raised to that, which understates the entropy of what is loosely bound.", "°C": [200, 300, 400], "rev-vdW-DF2_zero_point_change_on_adsorbing_eV": 0.01, "free_energy_of_adsorption_at_10_Pa_eV": {"rev-vdW-DF2": [-2.15, -1.86, -1.58], "r²SCAN+rVV10": [-2.05, -1.76, -1.48], "optB88-vdW": [-2.05, -1.77, -1.48], "RPBE": [-0.52, -0.23, 0.05]}, "log10_rate_constant_per_s": {"rev-vdW-DF2": [-19.4, -12.9, -8.4], "r²SCAN+rVV10": [-18.3, -12.0, -7.6], "optB88-vdW": [-18.4, -12.1, -7.7], "RPBE": [-2.0, 1.4, 3.8], "range": [17.4, 14.3, 12.2], "range_without_RPBE": [1.1, 0.9, 0.8]}}, "in_rev-vdW-DF2": {"bonded": "Ta to 4 Al and 1 Ta; I to 2 Al (×2); I to 1 Al (×2)", "bonds_to_the_slab_Å": {"Ta1–Ta(s)": [2.7], "Ta1–Al(s)": [2.93, 2.93, 2.98, 2.98], "I2–Al(s)": [2.94, 3.23], "I3–Al(s)": [2.73], "I4–Al(s)": [2.73], "I5–Al(s)": [2.94, 3.23]}, "own_bonds_Å": {"Ta1–I2": 2.89, "Ta1–I3": 2.96, "Ta1–I4": 2.96, "Ta1–I5": 2.89}, "bader_charge_e": -1.59, "bader_charges_e": {"Ta1": 0.69, "I2": -0.54, "I3": -0.59, "I4": -0.59, "I5": -0.55}, "work_function_eV": {"clean": 4.01, "with_it": 4.45}, "d_band_centre_of_the_bonded_atoms_when_clean_eV": 0.47, "largest_move_of_a_slab_atom_Å": 0.16, "wavenumbers_cm-1": "16 17 35 52 61 70 73 83 83 86 95 104 131 132 142", "poses_and_their_eV_above_it_on_the_structures_mesh": [["Ta to 4 Al and 1 Ta; I to 2 Al (×2); I to 1 Al (×2)", 0.0], ["Ta to 4 Al and 1 Ta; I to 2 Al; I to 1 Al (×3)", 0.0], ["Ta to 4 Al and 1 Ta; I to 1 Al (×3); I to 2 Al", 0.0], ["Ta to 4 Al and 1 Ta; I to 2 Al (×2)", 0.03], ["Ta to 5 Al; I to 1 Al (×4)", 0.51]], "structure_Å": "Ta1 0.00 0.00 1.51; I2 2.46 1.07 2.59; I3 1.17 -2.37 2.84; I4 -1.17 2.37 2.84; I5 -2.46 -1.07 2.59; Ta(s) 0.00 0.00 -1.19; Al(s) 1.41 -2.23 0.12; Al(s) -1.41 2.23 0.12; Al(s) -1.36 -2.17 0.09; Al(s) 1.36 2.17 0.09; Al(s) 4.09 2.14 0.01; Al(s) -4.09 -2.14 0.01"}, "run_times": ["a search for a fragment's poses with the learned potential PET-MAD (89 atoms): 1,140 s on 16 vCPUs (Intel Xeon).", "relaxations with a learned potential, and not DFT (89 atoms): 18 s on one shared H100.", "rev-vdW-DF2 relaxation of a slab, 6 runs (84 to 89 atoms): 35 to 191 s each on 16 vCPUs (AMD EPYC, Intel Xeon).", "rev-vdW-DF2 single point on a slab, with a search for lower electronic states, 4 runs (84 to 89 atoms): 18 to 1,003 s each on 16 vCPUs (AMD EPYC, Intel Xeon).", "r²SCAN+rVV10 single point on a slab, with a search for lower electronic states, 2 runs (84 to 89 atoms): 126 to 153 s each on 16 vCPUs (AMD EPYC).", "optB88-vdW single point on a slab, with a search for lower electronic states, 2 runs (84 to 89 atoms): 29 to 56 s each on 16 vCPUs (AMD EPYC).", "RPBE single point on a slab, with a search for lower electronic states, 2 runs (84 to 89 atoms): 28 to 47 s each on 16 vCPUs (AMD EPYC).", "rev-vdW-DF2 force constants of an adsorbate by finite differences in the DFT code (89 atoms): 374 s on 16 vCPUs (AMD EPYC)."]}